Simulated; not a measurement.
{"material": "amorphous Zr₇₂Zn₂₈ oxide", "family": "optical oxide films and glasses", "design": {"base": "Zr", "second": "Zn", "second_percent": 28, "third": null, "third_percent": 0, "fourth": null, "fourth_percent": 0}, "nominal_atomic_percent": {"O": 63.24, "Zn": 10.29, "Zr": 26.47}, "method": "One cell of this glass, which learned potentials quenched from the melt and DFT then relaxed. One cell's values scatter about the glass's. Springs kept the hot anions from pairing. So fast a quench leaves more disorder than a real glass has, and the composition may really crystallise or unmix. VASP then calculated the cells in r²SCAN+rVV10 at one k-point, without spin. A cell counts as relaxed if no force is over 0.15 eV/Å. A learned potential proposes how the ions follow a strain or a field, and directions in which it slides are pinned. That can leave one cell's modulus a fifth too high. The moduli are Voigt's averages, an upper bound. Neighbours are counted within 1.32 times the cation's usual distance to its three nearest anions, and their means are over the cations. The mean bond length averages each kind of bond's median. The formation energy is from the elements' crystals and molecules, whose runs had their own cutoff and k-meshes, with no correction. The electrons' responses are plain r²SCAN's. The spectrum is of independent electrons on a finer mesh, with the empty bands raised by HSE06's shift. Tauc's line is fitted where α is 30,000 to 200,000 per cm, and no gap is given where it ends well below the cells' lowest transitions. The index is at 633 nm, from ε∞ in a finite field, with that spectrum's dispersion.", "check_against_measurements": {"summary": "Against measurements on dense films and bulk glasses of oxides and oxynitrides, this method's mean error, and its root-mean-square error in a change, were: density 1% low and 5% (45 cases); Young's modulus 18% low and 21% (29 cases); index 1% high and 3% (34 cases); dielectric constant κ 3% low and 37% (76 cases); Tauc gap 13% low and 23% (31 cases, and 1 with no value). Over amorphous materials of all sorts, they were 1% high and 2% for 50 bond lengths, and 1% high and 13% for 53 coordination numbers. No formation energy or thermal conductivity was compared.", "properties": {"density": {"bar": "met", "least_change_taken_as_resolved": "12%"}, "Young's modulus": {"bar": "missed, with an error in a change of 21% (23% among films), against a bar of 11% and 64% for predicting no change", "least_change_taken_as_resolved": "26%"}, "refractive index": {"bar": "missed, with an error in a change of 4.1% among films, against a bar of 3.5% and 19% for predicting no change", "least_change_taken_as_resolved": "7%"}, "dielectric constant κ": {"bar": "missed, with an error in a change of 37% (45% among films), against a bar of 15% and 90% for predicting no change", "least_change_taken_as_resolved": "57%"}, "Tauc gap": {"bar": "missed, with an error in a change of 23%, against a bar of 9% and 39% for predicting no change", "least_change_taken_as_resolved": "26%"}, "mean bond length": {"bar": "missed, with an error in a change of 2.7% among films, against a bar of 2% and 22% for predicting no change", "least_change_taken_as_resolved": "4%"}, "mean coordination number": {"bar": "missed, with an error in a change of 13% (15% among films), against a bar of 10% and 69% for predicting no change", "least_change_taken_as_resolved": "17%"}}}, "known_limit": "In the comparison with measurements, five of nine films with much La or Zr had a calculated κ of 1.6 to 1.8 times the measured one, though two of LaLuO₃ had a third too little. So a rise in κ that comes from adding either may not be real.", "atoms_in_the_cell": {"O": 62, "Zn": 10, "Zr": 26}, "density_g_per_cm3": 5.734, "youngs_modulus_gpa": 152.727, "mean_coordination": 6.083, "mean_bond_length_angstrom": 2.11, "formation_energy_ev_per_atom": -3.264, "static_dielectric_constant": 23.602, "refractive_index": 2.177, "tauc_gap_ev": 5.157, "bulk_modulus_gpa": 151.373, "shear_modulus_gpa": 57.337, "electronic_dielectric_constant": 4.583, "hse06_gap_between_levels_at_gamma_ev": 5.238, "failures": [], "structure_from_the_learned_potential": {"cubic_cell_side_angstrom": 10.522, "positions_angstrom": {"O": [[8.444, 8.036, 8.792], [5.614, 5.273, 7.834], [9.801, 3.752, 4.942], [4.081, 2.15, 3.446], [1.7, 1.975, 5.47], [5.592, 7.489, 2.12], [9.965, 5.464, 2.185], [2.24, 1.887, 8.438], [4.372, 4.667, 2.55], [4.113, 9.662, 4.253], [9.344, 2.988, 2.45], [1.914, 5.34, 1.354], [5.275, 8.026, 7.59], [5.201, 2.577, 7.873], [5.919, 7.85, 10.039], [0.284, 7.424, 9.872], [10.408, 2.62, 7.894], [3.183, 7.938, 9.955], [7.413, 2.362, 10.221], [3.061, 7.819, 2.084], [7.844, 5.32, 9.907], [1.399, 3.197, 3.095], [0.125, 4.598, 9.866], [7.94, 10.417, 9.861], [9.571, 9.273, 4.925], [9.696, 1.166, 5.872], [2.39, 4.405, 6.56], [4.986, 10.35, 9.505], [0.302, 7.829, 7.192], [8.166, 7.152, 4.063], [7.151, 5.024, 2.376], [10.195, 10.449, 8.401], [0.484, 8.199, 2.66], [4.785, 2.81, 10.425], [4.923, 7.032, 4.992], [2.095, 2.709, 0.589], [8.465, 7.871, 1.162], [7.462, 0.579, 7.465], [6.969, 9.628, 3.848], [2.186, 8.195, 5.067], [4.744, 3.882, 5.215], [1.2, 9.77, 10.277], [8.829, 0.734, 3.471], [7.138, 4.421, 4.914], [2.893, 7.226, 7.446], [3.005, 5.035, 9.336], [9.493, 10.221, 1.413], [7.755, 3.246, 7.746], [8.461, 5.952, 7.06], [6.479, 1.569, 4.816], [9.972, 1.993, 0.107], [0.314, 5.295, 7.504], [10.347, 6.357, 4.921], [2.45, 10.021, 7.382], [7.454, 8.836, 6.401], [3.526, 10.408, 1.859], [1.17, 0.479, 3.195], [4.947, 10.425, 6.685], [6.048, 10.214, 1.477], [6.535, 2.074, 2.238], [2.366, 5.586, 4.257], [5.282, 5.383, 10.486]], "Zn": [[6.31, 2.772, 6.311], [3.955, 6.469, 3.268], [5.703, 5.502, 5.947], [2.565, 1.617, 2.253], [5.782, 1.204, 0.261], [0.943, 6.319, 3.109], [1.717, 7.152, 0.701], [1.215, 1.135, 10.252], [6.338, 7.818, 3.949], [9.188, 4.072, 6.705]], "Zr": [[10.434, 1.973, 4.079], [9.101, 8.981, 2.984], [8.796, 5.151, 3.801], [4.51, 6.633, 8.861], [2.817, 3.552, 4.674], [6.996, 6.493, 0.918], [1.541, 3.944, 8.416], [5.385, 0.45, 3.286], [5.901, 3.61, 3.429], [8.705, 1.614, 8.736], [6.78, 9.258, 8.345], [3.983, 8.707, 6.089], [0.841, 0.975, 7.051], [0.32, 3.864, 1.232], [2.202, 9.283, 3.297], [7.923, 0.143, 5.439], [4.121, 0.956, 8.103], [8.428, 1.461, 1.478], [9.545, 9.184, 10.222], [6.266, 3.873, 9.225], [4.579, 8.857, 0.871], [1.636, 8.577, 8.604], [3.6, 4.272, 0.672], [1.545, 6.31, 6.076], [9.432, 6.1, 8.89], [9.084, 7.636, 6.081]]}}, "structure_relaxed_by_dft": {"cubic_cell_side_angstrom": 10.518, "positions_angstrom": {"O": [[8.45, 8.026, 8.821], [5.621, 5.292, 7.834], [9.795, 3.743, 4.928], [4.078, 2.126, 3.461], [1.695, 1.965, 5.456], [5.583, 7.48, 2.132], [9.94, 5.443, 2.177], [2.246, 1.879, 8.429], [4.349, 4.643, 2.563], [4.113, 9.625, 4.205], [9.339, 2.955, 2.434], [1.896, 5.34, 1.353], [5.249, 8.09, 7.608], [5.225, 2.587, 7.871], [5.93, 7.856, 10.047], [0.296, 7.413, 9.859], [10.417, 2.617, 7.878], [3.189, 7.954, 9.948], [7.405, 2.358, 10.219], [3.063, 7.808, 2.074], [7.841, 5.317, 9.925], [1.397, 3.182, 3.076], [0.121, 4.588, 9.857], [7.963, 10.425, 9.894], [9.57, 9.27, 4.94], [9.677, 1.167, 5.873], [2.377, 4.393, 6.543], [5.011, 10.363, 9.483], [0.303, 7.816, 7.184], [8.155, 7.148, 4.084], [7.131, 5.024, 2.398], [10.2, 10.432, 8.393], [0.479, 8.183, 2.656], [4.787, 2.838, 10.418], [4.909, 7.033, 5.012], [2.1, 2.729, 0.569], [8.464, 7.872, 1.184], [7.446, 0.578, 7.486], [6.955, 9.615, 3.878], [2.175, 8.196, 5.062], [4.745, 3.883, 5.21], [1.197, 9.754, 10.272], [8.811, 0.711, 3.473], [7.141, 4.405, 4.933], [2.894, 7.216, 7.44], [3.001, 5.054, 9.323], [9.515, 10.218, 1.423], [7.775, 3.257, 7.763], [8.455, 5.949, 7.072], [6.491, 1.582, 4.81], [9.972, 1.98, 0.088], [0.321, 5.296, 7.501], [10.342, 6.335, 4.918], [2.448, 10.009, 7.372], [7.457, 8.827, 6.429], [3.493, 10.403, 1.819], [1.151, 0.465, 3.202], [4.896, 10.479, 6.595], [6.045, 10.214, 1.489], [6.53, 2.071, 2.233], [2.367, 5.583, 4.251], [5.271, 5.405, 10.489]], "Zn": [[6.326, 2.812, 6.302], [3.959, 6.458, 3.268], [5.718, 5.506, 5.946], [2.558, 1.607, 2.245], [5.744, 1.218, 0.282], [0.935, 6.302, 3.093], [1.72, 7.157, 0.693], [1.235, 1.133, 10.221], [6.326, 7.807, 3.96], [9.222, 4.075, 6.707]], "Zr": [[10.418, 1.955, 4.068], [9.102, 8.992, 2.993], [8.79, 5.145, 3.807], [4.508, 6.647, 8.852], [2.816, 3.551, 4.659], [6.995, 6.498, 0.932], [1.552, 3.942, 8.407], [5.394, 0.451, 3.308], [5.897, 3.603, 3.426], [8.71, 1.617, 8.731], [6.801, 9.245, 8.387], [3.968, 8.722, 6.077], [0.847, 0.97, 7.03], [0.309, 3.844, 1.226], [2.192, 9.27, 3.279], [7.908, 0.139, 5.458], [4.137, 0.971, 8.076], [8.411, 1.434, 1.455], [9.573, 9.183, 10.229], [6.276, 3.881, 9.234], [4.578, 8.859, 0.871], [1.637, 8.566, 8.588], [3.59, 4.295, 0.667], [1.548, 6.309, 6.066], [9.43, 6.092, 8.895], [9.077, 7.63, 6.075]]}}, "run_times": ["melt and quench on the learned potential PET-MAD-S 1.6 (with VASP's single points, to correct its pressure), 6 runs (98 to 100 atoms): 3,828 to 11,775 s each on 4 vCPUs (AMD EPYC, Intel Xeon).", "r²SCAN+rVV10 relaxation in VASP, 6 runs (98 to 100 atoms): 528 to 1,816 s each on 16 vCPUs (AMD EPYC, Intel Xeon).", "r²SCAN response to a field in VASP, 4 runs (98 atoms): 1,162 to 2,979 s each on 16 vCPUs (AMD EPYC, Intel Xeon).", "r²SCAN+rVV10 force constants in VASP, 4 runs (98 atoms): 1,215 to 1,855 s each on 16 vCPUs (AMD EPYC, Intel Xeon).", "r²SCAN+rVV10 elastic constants in VASP, 6 runs (98 to 100 atoms): 1,251 to 3,503 s each on 16 vCPUs (AMD EPYC, Intel Xeon).", "HSE06 levels in VASP, 4 runs (98 atoms): 189 to 397 s each on 16 vCPUs (AMD EPYC, Intel Xeon).", "r²SCAN optical spectrum in VASP, 4 runs (98 atoms): 671 to 1,177 s each on 16 vCPUs (AMD EPYC, Intel Xeon)."]}